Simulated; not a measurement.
{"formula": "Ga2O3", "space_group": "Pna2_1", "property": "band gap under pressure", "method": {"name": "r²SCAN, from cells of slightly less and more volume with the shape and atoms relaxed, at 0 K", "program": "dft", "known_error": "In our tests of r²SCAN on nine mostly stiff crystals without moments, the gap's dE/d ln V was on average 1.0 eV from the measured one and its dE/dP 7 meV per GPa, though a soft crystal's error per GPa can be many times that."}, "notes": ["The remaining notes are on the crystal's structure and ground state.", "The gap in r²SCAN is typically 20 to 30% too narrow, by our tests."], "caution": "The crystal's structure or ground state is in some doubt; see the notes after the results.", "values": {"gap_slope_with_pressure_meV_per_GPa": 42.5, "gap_slope_with_log_volume_eV": -8.54, "least_direct_gap_slope_with_log_volume_eV": -8.54, "hydrostatic_bulk_modulus_GPa": 201}, "measured": ["Measured on Ga2O3 (β, C2/m): bulk modulus 185 GPa (298 K, Voigt average of measured single-crystal stiffnesses).", "Measured on Ga2O3 (β, C2/m): bulk modulus 202 GPa."], "structure": {"cell": {"a": 5.043, "b": 8.671, "c": 9.285}, "sites": [["Ga", "4a", 0.1788, 0.0319, 0], ["Ga", "4a", 0.1785, 0.3483, 0.2023], ["Ga", "4a", 0.1875, 0.6617, 0.013], ["Ga", "4a", 0.1922, 0.3493, 0.7907], ["O", "4a", 0.021, 0.1675, 0.1422], ["O", "4a", 0.0221, 0.4881, 0.637], ["O", "4a", 0.0272, 0.8247, 0.1306], ["O", "4a", 0.1509, 0.0019, 0.4075], ["O", "4a", 0.1508, 0.6708, 0.375], ["O", "4a", 0.1536, 0.3409, 0.4018]], "relaxed_in": "r²SCAN", "starting_structure": "a calculated one from the Materials Cloud three-dimensional crystals database, as copied in the data set Massive Atomic Diversity"}, "ground_state": {"method": "r²SCAN", "program": "dft", "energy_above_hull_meV_per_atom": 16, "band_gap_eV": 3.16, "magnetic_order": "none"}, "notes_on_the_results": {"notes": ["With 2% less and more volume (steps of 0.02 in ln V), and the shape and atoms relaxed, the pressure changes by +4.20 and −3.85 GPa, which is a bulk modulus of 201 GPa. Each 1% of volume changes a by 0.26%, b by 0.36% and c by 0.38%.", "The r²SCAN gap changes by +172 meV when squeezed and by −170 meV when stretched, so dE/d ln V is −8.54 eV and dE/dP is 42.5 meV per GPa.", "The gap stays direct, so the least direct gap has nearly the same slope.", "The remaining notes are on the crystal's structure and ground state.", "The crystal lies 16 meV per atom above another structure of this formula, a measured one (COD 2004987) in space group C2/m."]}, "run_times": {"this_property": ["r²SCAN relaxation in a fixed cell, 6 runs (40 atoms, 90 k-points): from 47 s (3 steps) to 78 s (4 steps) on 16 vCPUs (AMD EPYC), summing to 6.2 min.", "r²SCAN single point with band energies, 3 runs (40 atoms, 24 k-points): from 28 s (bands at 46 k-points) to 60 s (bands at 52 k-points) on 16 vCPUs (AMD EPYC), summing to 2.0 min.", "Together these used 2.2 vCPU-hours."]}}